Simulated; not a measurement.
{"formula": "AcAl2", "space_group": "P6/mmm", "property": "electric field gradients and quadrupole couplings", "method": {"name": "r²SCAN", "program": "dft", "known_error": "In our tests on 74 crystals, 83 quadrupole couplings of various elements lay typically 10% from the measured ones, and within 25% four times in five, though small ones can be far off."}, "notes": ["The gradients are for atoms at rest. Vzz is the tensor's principal value of largest size. A coupling is the size of eQVzz/h, for the isotope's tabulated quadrupole moment Q (Stone, IAEA, INDC(NDS)-0833, 2021).", "We haven't compared a gradient at Ac with measurement, so the known error doesn't cover it.", "The values leave out spin–orbit coupling."], "caution": "Some of these results are doubtful; see the notes after them.", "structure": {"cell": {"a": 4.525, "c": 4.754}, "sites": [["Ac", "1a", 0, 0, 0], ["Al", "2d", "1/3", "2/3", 0.5]], "relaxed_in": "r²SCAN", "starting_structure": "a guess, made by putting other elements into another crystal's structure, and relaxing or resizing it with learned potentials"}, "values": {"sites": {"Ac": {"Vzz_1e21_V_per_m2": 5.35, "asymmetry": 0.0}, "Al": {"Vzz_1e21_V_per_m2": 0.64, "asymmetry": 0.0, "Vzz_axis": "along c", "isotope": "27Al", "quadrupole_coupling_size_MHz": 2.28, "highest_NQR_line_MHz": 0.684}}}, "ground_state": {"method": "r²SCAN", "program": "dft", "energy_above_hull_meV_per_atom": 0, "magnetic_order": "none"}, "notes_on_the_results": {"notes": ["By Löwdin's projections, Al's p orbital along the axis of Vzz holds 0.82 electrons, and the two across it 0.74 each on average. These counts move charge from anions to cations, so they compare only between sites with like neighbours, and to about 0.03 electron. In our tests an imbalance of under 0.2 electron followed the gradient poorly.", "At Ac, a coarser mesh of k-points may change the gradient by up to a quarter, or by 0.04 × 10²¹ V/m² where it is small."]}, "run_times": {"this_property": ["r²SCAN single point with electric field gradients (3 atoms, 15,000 k-points): 5 s on 16 vCPUs (AMD EPYC).", "r²SCAN single point with electric field gradients (3 atoms, 5,508 k-points): 8 s on 4 vCPUs (AMD EPYC).", "r²SCAN single point (3 atoms, 3,150 k-points): 7 s on 4 vCPUs (AMD EPYC).", "Together these used 2.3 vCPU-minutes."]}}